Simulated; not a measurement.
{"film": "amorphous La₂Hf₂O₇", "guest": "Ge", "charge": "+2", "method": "Plane-wave PAW DFT in our DFT code, at Γ, in fixed periodic cells with one added atom of the guest. Many starts were proposed by a learned potential, and r²SCAN found every structure here, with a cutoff of 330 eV, coarse grids and a held total spin. Energies are single points at those structures, with a free spin and the program's search for lower electronic states, in r²SCAN, r²SCAN+rVV10 and PBEsol at 570 eV, and in HSE06 and DD-PBE0 at 510 eV. (The cutoffs are smooth, and the program's warnings quote their upper ends, 10% higher.) Another method may prefer another site, spin or path than r²SCAN's. DD-PBE0 is PBE0 with 1/ε∞ of exact exchange, here 0.24. A full shell with a wide gap was tested for a magnetic state only in r²SCAN. There is no spin–orbit coupling, and no thermal or zero-point term. A cell's highest filled and lowest empty Kohn–Sham levels are given where they lie at the guest, shifted for its images, which can put them outside the gap.", "cells": "The film is modelled by 6 periodic cells, with no surface, which were chosen from 8 for a low energy and a wide gap. First the learned potential PET-MAD-S 1.6 quenched them from the melt at a median rate of about 80 K/ps, with springs to keep hot anions from pairing. r²SCAN, in an earlier build of our DFT code, then aged each by keeping whichever of over 100 local disturbances lowered it, and r²SCAN+rVV10 relaxed it to zero stress. This record uses 2 of them.", "check_against_measurements": "This film and charge haven't been checked. In the method's main check, which it missed, singly charged ions' barriers in SiO₂ and As₂Se₃ were about a quarter too low. Six looser comparisons were from 56% too low to 31% too high, and four disputed or doubtful measurements were missed by factors of 2 to 9.", "known_errors": "Cells' barriers scatter by a median 21% of their mean. A missed chain leaves a barrier too high, and a missed site too low. Searched twice as hard from another seed, 11 barriers under 2.8 eV moved by a mean of 7% (37% at worst). Higher ones are usually too high: 11 moved by a mean of 12% (39% at worst), mostly downwards. The RPA, at r²SCAN's structures, differed from 113 full shells' barriers by a mean of 4%, and VASP's r²SCAN from 14 barriers by 1%. In cells four times as large, 9 barriers at charge +1 moved by a mean of 1.4%, and 3 other saddles weren't found again. Real films have rarer and deeper traps, and other defects, than a few small cells do.", "film_alone": {"atoms_in_a_cell": {"Hf": 20, "La": 20, "O": 70}, "density_g_per_cm3": 7.73, "r²SCAN_permittivity_at_Γ_as_a_median_of_three_cells": {"static": 21.91, "optical": 4.13}, "gap_at_Γ_eV": {"r²SCAN": 4.1, "r²SCAN+rVV10": 4.03, "PBEsol": 3.6, "HSE06": 5.19, "DD-PBE0": 5.84}}, "definitions": "A cell's barrier is the highest top on the lowest chain of hops found that takes the guest from its lowest site to a site at least 10 Å away, and counts from the lowest site. The search, in r²SCAN, pulled the guest from the low sites in many directions, ran elastic bands between some of them, converged the saddles that mattered, and relaxed to both sides of each. The other methods were run only at the first site and r²SCAN's one or two highest tops, so they can miss their own highest. It's that atom's own barrier, with no field and no other defect. The charge is the whole cell's, and the barrier has no correction for its images. The film's strain energy is that of its atoms as they stand, with the guest taken away, over the untouched film. Its lasting change compares the last site with the first, each emptied and relaxed. Two of the film's atoms count as bonded up to 0.33 Å over their covalent radii's sum, unless both are Si, Ge, B or P and they share two or more N, O or C neighbours. A bond is listed as broken or made only if their distance also changes by over 0.5 Å, and a metal's contacts with metals, Si or Ge aren't listed.", "this_charge's_mean_energy_over_the_stablest_at_mid-gap_eV": {"r²SCAN": 0.0, "HSE06": 0.0}, "mean_barrier_eV": {"r²SCAN": 2.72, "r²SCAN+rVV10": 2.74, "PBEsol": 2.43, "HSE06": 2.7, "DD-PBE0": 2.71}, "methods_spread_percent_of_r²SCAN's": 11, "methods_agree_on_the_cells'_order": true, "rates": {"about": "log₁₀ of the rate a second of such a move, from each method's mean barrier, with an assumed prefactor of 10¹³ a second, no field, and the film and the charge unchanged. An error of 0.2 eV is 1.5 powers of ten at 400 °C.", "100 °C": {"r²SCAN": -23.7, "r²SCAN+rVV10": -24.0, "PBEsol": -19.8, "HSE06": -23.5, "DD-PBE0": -23.6, "r²SCAN's_slowest_and_fastest_cells": [-32.1, -15.3]}, "400 °C": {"r²SCAN": -7.4, "r²SCAN+rVV10": -7.5, "PBEsol": -5.2, "HSE06": -7.2, "DD-PBE0": -7.3, "r²SCAN's_slowest_and_fastest_cells": [-12.0, -2.7]}}, "by_cell": {"cell 1": {"search": "8 paths that a learned potential proposed, 305 pulls and 19 bands met 152 sites and 38 converged saddles, in 12,386 force calls, of which the last 3,700 gained little or nothing.", "barrier_eV": {"r²SCAN": 2.1, "r²SCAN+rVV10": 2.08, "PBEsol": 1.98, "HSE06": 2.19, "DD-PBE0": 2.17}, "r²SCAN": {"lowest_site": {"film's_bonds_changed": {"broken": {"Hf–O": 1, "La–O": 8}, "made": {"Hf–O": 1, "La–O": 6}}, "neighbours_Å": "O 1.86, O 1.92, O 1.96, La 3.35", "guest's_Bader_charge_e": 1.27, "cell's_moment_μB": 0, "highest_filled_level": {"over_the_film's_valence_edge_eV": 0.18, "share_on_the_guest": 0.4}, "film's_strain_energy_eV": 3.82, "atoms_within_3.6_Å_of_the_guest_xyz": "O 0.68 1.58 -0.72; O -1.46 -0.09 -1.24; O -1.30 0.91 1.15; O 1.49 0.52 2.41; Hf -2.83 -0.53 0.18; O -1.79 -2.14 0.91; O 3.04 -0.05 -0.19; La 0.96 2.66 1.62; La 0.79 -3.14 -0.86; La -0.67 1.35 -3.01; Hf 2.71 1.63 -1.32; Hf 3.06 -0.50 1.80"}, "highest_top": {"distance_from_the_lowest_site_Å": 6.0, "film's_bonds_changed_since_then": {"broken": {"Hf–O": 1, "La–O": 4}, "made": {"Hf–O": 1, "La–O": 6}}, "neighbours_Å": "O 1.84, O 1.91, O 2.35, La 2.87", "guest's_Bader_charge_e": 1.21, "cell's_moment_μB": 0, "highest_filled_level": {"over_the_film's_valence_edge_eV": 0.53, "share_on_the_guest": 0.32}, "lowest_empty_level": {"over_the_film's_valence_edge_eV": 3.1, "share_on_the_guest": 0.37}, "film's_strain_energy_eV": 3.77, "atoms_within_3.6_Å_of_the_guest_xyz": "O -0.42 1.74 0.43; O 1.16 0.39 -1.47; O -0.02 -1.59 1.72; O 2.09 0.66 1.32; La -1.20 0.84 -2.47; O -2.38 0.26 1.60; La 2.94 -0.93 -0.42; La 0.74 0.07 3.14; Hf -2.36 2.25 0.97; La -2.33 -2.15 1.53; O -3.00 1.65 -0.81"}, "hops": [{"top_eV": 2.09, "neighbours_at_the_top_Å": "O 1.78, O 1.81, La 2.99", "next_site_eV": 1.51, "neighbours_there_Å": "O 1.81, O 1.89, O 1.95, La 3.00", "guest_moves_Å": 2.6, "film's_largest_move_Å": 1.2, "lesser_sites_passed": 5}, {"top_eV": 1.93, "neighbours_at_the_top_Å": "O 1.80, O 1.84, O 2.31, La 2.95", "next_site_eV": 1.14, "neighbours_there_Å": "O 1.85, O 1.86, O 1.95, La 3.15", "guest_moves_Å": 1.5, "film's_largest_move_Å": 1.3, "lesser_sites_passed": 1}, {"top_eV": 1.52, "neighbours_at_the_top_Å": "O 1.81, O 1.88, O 2.41, La 3.33", "next_site_eV": 0.51, "neighbours_there_Å": "O 1.86, O 1.86, O 1.88", "guest_moves_Å": 1.4, "film's_largest_move_Å": 1.3, "lesser_sites_passed": 1}, {"top_eV": 1.89, "neighbours_at_the_top_Å": "O 1.77, O 1.78, La 3.18", "next_site_eV": 1.39, "neighbours_there_Å": "O 1.81, O 1.82, O 1.90, La 3.23", "guest_moves_Å": 1.8, "film's_largest_move_Å": 2.1}, {"top_eV": 2.1, "neighbours_at_the_top_Å": "O 1.84, O 1.91, O 2.35, La 2.87", "next_site_eV": 0.48, "neighbours_there_Å": "O 1.88, O 1.88, O 1.90", "guest_moves_Å": 3.3, "film's_largest_move_Å": 1.8, "lesser_sites_passed": 2}, {"top_eV": 1.48, "neighbours_at_the_top_Å": "O 1.78, O 1.81, La 2.99, La 3.06", "next_site_eV": 1.32, "neighbours_there_Å": "O 1.79, O 1.85, O 1.94, La 2.86", "guest_moves_Å": 2.4, "film's_largest_move_Å": 1.5, "lesser_sites_passed": 1}], "film's_bonds_changed_at_the_end": {"broken": {"Hf–O": 1, "La–O": 7}, "made": {"Hf–O": 1, "La–O": 7}}, "lasting_change_in_the_film_eV": -0.07}}, "cell 2": {"search": "7 paths that a learned potential proposed, 451 pulls and 17 bands met 199 sites and 43 converged saddles, in 18,765 force calls, of which the last 9,722 gained little or nothing.", "barrier_eV": {"r²SCAN": 3.34, "r²SCAN+rVV10": 3.39, "PBEsol": 2.89, "HSE06": 3.22, "DD-PBE0": 3.25}, "r²SCAN": {"lowest_site": {"film's_bonds_changed": {"broken": {"La–O": 7}, "made": {"Hf–O": 2, "La–O": 5}}, "neighbours_Å": "O 1.81, O 1.88, O 2.06, La 3.09", "guest's_Bader_charge_e": 1.29, "cell's_moment_μB": 0, "highest_filled_level": {"over_the_film's_valence_edge_eV": 0.24, "share_on_the_guest": 0.35}, "film's_strain_energy_eV": 4.25, "atoms_within_3.6_Å_of_the_guest_xyz": "O 0.35 -1.63 -0.70; O 0.45 0.85 -1.61; O 1.76 0.58 0.89; O -2.46 0.82 -1.13; La -2.37 -0.14 1.97; O -1.82 -2.29 1.34; O -1.69 2.23 1.74; Hf -1.33 1.21 -2.78; La 2.83 1.28 -1.22; La 2.25 -2.56 0.37; O 2.89 -0.96 -1.79; La 1.02 -1.19 -3.16; O -1.45 -0.83 -3.13"}, "highest_top": {"distance_from_the_lowest_site_Å": 3.4, "film's_bonds_changed_since_then": {"broken": {"Hf–O": 2, "La–O": 10}, "made": {"La–O": 12}}, "neighbours_Å": "O 1.74, O 1.81, La 2.81", "guest's_Bader_charge_e": 1.19, "cell's_moment_μB": 0, "lowest_empty_level": {"over_the_film's_valence_edge_eV": 2.77, "share_on_the_guest": 0.44}, "film's_strain_energy_eV": 5.69, "atoms_within_3.6_Å_of_the_guest_xyz": "O 1.32 -0.53 1.01; O 0.28 -0.84 -1.58; La -0.83 1.30 -2.35; O -2.85 -0.33 0.66; La 0.03 1.14 2.79; O 1.74 2.24 -1.09; La 1.85 -2.43 -0.57; O -2.22 -2.74 -0.03"}, "hops": [{"top_eV": 2.06, "neighbours_at_the_top_Å": "O 1.83, O 1.91, O 2.44, La 2.95", "next_site_eV": 0.24, "neighbours_there_Å": "O 1.86, O 1.91, O 1.92, La 2.99", "guest_moves_Å": 3.6, "film's_largest_move_Å": 2.4, "lesser_sites_passed": 10}, {"top_eV": 2.38, "neighbours_at_the_top_Å": "O 1.82, O 1.82, La 2.85", "next_site_eV": 1.75, "neighbours_there_Å": "O 1.82, O 1.88, O 1.90, La 2.95", "guest_moves_Å": 2.4, "film's_largest_move_Å": 1.6, "lesser_sites_passed": 2}, {"top_eV": 3.34, "neighbours_at_the_top_Å": "O 1.74, O 1.81, La 2.81", "next_site_eV": 0.72, "neighbours_there_Å": "O 1.81, O 1.82, O 1.87, La 2.97", "guest_moves_Å": 3.8, "film's_largest_move_Å": 1.7, "lesser_sites_passed": 3}, {"top_eV": 3.16, "neighbours_at_the_top_Å": "O 1.80, O 1.96, O 2.00, La 2.83, La 3.16", "next_site_eV": 1.57, "neighbours_there_Å": "O 1.81, O 1.84, O 2.01, La 2.98", "guest_moves_Å": 1.7, "film's_largest_move_Å": 2.0, "lesser_sites_passed": 2}, {"top_eV": 2.8, "neighbours_at_the_top_Å": "O 1.77, O 1.79, Hf 2.88", "next_site_eV": 1.84, "neighbours_there_Å": "O 1.87, O 1.88, O 1.96, La 3.39", "guest_moves_Å": 2.1, "film's_largest_move_Å": 0.9, "lesser_sites_passed": 1}, {"top_eV": 2.56, "neighbours_at_the_top_Å": "O 1.86, O 1.91, O 2.44, O 2.45, La 3.04, La 3.23", "next_site_eV": 0.03, "neighbours_there_Å": "O 1.82, O 1.88, O 2.09, La 3.04", "guest_moves_Å": 6.2, "film's_largest_move_Å": 2.0, "lesser_sites_passed": 10}], "film's_bonds_changed_at_the_end": "none", "lasting_change_in_the_film_eV": 0.0}}}, "run_times": ["further relaxations at one charge, in r²SCAN at the searches' cutoff, in our DFT code, 2 runs (111 atoms): 96 to 102 s each on one H100.", "a stretch of the search for hops, in r²SCAN at the searches' cutoff, in our DFT code, 6 runs (111 atoms): 501 to 1,314 s each on one H100.", "searches for saddles and their ends with a learned potential, and not DFT, 4 runs (111 atoms): 204 to 441 s each on one shared H100.", "saddles from proposed paths, in r²SCAN at the searches' cutoff, in our DFT code, 2 runs (111 atoms): 157 to 200 s each on one H100.", "bands that could complete a lower chain, in r²SCAN at the searches' cutoff, in our DFT code, 2 runs (111 atoms): 34 to 74 s each on one H100.", "single points in r²SCAN, with the search for lower states, in our DFT code, 8 runs (110 to 111 atoms): 138 to 1,331 s each on 8 vCPUs (AMD EPYC 9755).", "single points in r²SCAN, then r²SCAN+rVV10, then PBEsol, with the search for lower states, in our DFT code, 6 runs (111 atoms): 215 to 448 s each on 8 vCPUs (AMD EPYC 9755).", "single points in HSE06, then DD-PBE0, with the search for lower states, in our DFT code, 6 runs (111 atoms): 19 to 21 s each on one H100.", "relaxations of the film with the guest taken out, in r²SCAN at the searches' cutoff, in our DFT code, 2 runs (110 atoms): 560 to 697 s each on 4 vCPUs (AMD EPYC 9755)."]}